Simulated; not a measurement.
{"material": "amorphous N₅₅Si₄₅ at 2.443 g/cm³", "family": "covalent amorphous films", "design": {"base": "Si", "second": "N", "second_percent": 55, "third": null, "third_percent": 0, "fourth": null, "fourth_percent": 0, "packing": 81}, "nominal_atomic_percent": {"N": 55.0, "Si": 45.0}, "method": "One cell of this glass, which learned potentials quenched from the melt and DFT then relaxed. One cell's values scatter about the glass's. Springs hindered gas molecules from forming while it was hot, and where there is Si they also hinder any O from bonding to C or H. The density is an input. So fast a quench leaves far more dangling bonds than a real film has, and the composition may really crystallise or unmix. VASP then calculated the cells in r²SCAN+rVV10 at one k-point, without spin. A cell counts as relaxed if no force is over 0.15 eV/Å. A learned potential proposes how the ions follow a strain or a field, and directions in which it slides are pinned. That can leave one cell's modulus a fifth too high. The moduli are Voigt's averages, an upper bound. Neighbours are counted within 0.4 Å of the sum of their covalent radii but not across four-membered rings, and their means are over the atoms other than hydrogen. The mean bond length averages each kind of bond's median, and leaves out bonds to hydrogen. The formation energy is from the elements' crystals and molecules, whose runs had their own cutoff and k-meshes, with no correction. The electrons' responses are plain r²SCAN's. The spectrum is of independent electrons on a finer mesh, with the empty bands raised by HSE06's shift. The index is at 633 nm, from ε∞ in a finite field, with that spectrum's dispersion. A defect's absorption can pull a cell's index below √ε∞.", "check_against_measurements": {"summary": "Against measurements on deposited films, at their measured densities, this method's mean error, and its root-mean-square error in a change, were: Young's modulus 15% high and 31% (9 cases, and 4 with no value); index 31% high and 76% (10 cases, and 7 with no value); dielectric constant κ 4% low and 23% (13 cases, and 1 with no value). Over amorphous materials of all sorts, they were 1% high and 2% for 50 bond lengths, and 1% high and 13% for 53 coordination numbers. The index did no better than predicting no change. No formation energy or thermal conductivity was compared.", "properties": {"Young's modulus": {"bar": "missed, with an error in a change of 31%, against a bar of 22% and 143% for predicting no change", "least_change_taken_as_resolved": "37%"}, "dielectric constant κ": {"bar": "missed, with an error in a change of 23%, against a bar of 15% and 40% for predicting no change", "least_change_taken_as_resolved": "27%"}, "mean bond length": {"bar": "missed, with an error in a change of 2.7% among films, against a bar of 2% and 22% for predicting no change", "least_change_taken_as_resolved": "4%"}, "mean coordination number": {"bar": "missed, with an error in a change of 13% (15% among films), against a bar of 10% and 69% for predicting no change", "least_change_taken_as_resolved": "17%"}}, "failed": {"refractive index": "an error in a change of 76%, against a bar of 3.5% and 18% for predicting no change"}}, "atoms_in_the_cell": {"N": 56, "Si": 46}, "density_g_per_cm3": 2.443, "youngs_modulus_gpa": 189.66, "mean_coordination": 3.373, "mean_bond_length_angstrom": 1.787, "formation_energy_ev_per_atom": -0.937, "pressure_gpa": -7.743, "bulk_modulus_gpa": 108.786, "shear_modulus_gpa": 78.409, "failures": [], "structure_from_the_learned_potential": {"cubic_cell_side_angstrom": 11.217, "positions_angstrom": {"N": [[11.108, 4.843, 7.308], [5.439, 1.809, 3.94], [9.575, 3.782, 0.489], [1.762, 7.163, 2.621], [9.925, 5.981, 9.421], [4.641, 2.391, 6.813], [10.697, 1.05, 0.798], [2.264, 2.046, 5.272], [0.153, 6.056, 0.542], [0.02, 1.644, 7.399], [7.867, 1.968, 0.458], [4.682, 5.609, 11.032], [9.371, 3.278, 9.005], [7.05, 6.449, 9.282], [1.772, 7.635, 6.914], [0.556, 8.188, 9.642], [6.835, 0.539, 6.431], [3.51, 9.064, 3.494], [9.546, 5.107, 2.723], [10.98, 10.884, 9.559], [0.998, 9.875, 2.211], [9.019, 8.63, 9.359], [8.775, 6.84, 0.461], [11.04, 0.615, 4.901], [10.521, 7.97, 7.124], [6.171, 8.909, 4.502], [2.132, 1.0, 10.97], [11.163, 6.116, 4.871], [10.084, 9.457, 0.628], [4.859, 1.704, 0.808], [5.362, 4.815, 8.379], [7.747, 8.829, 6.606], [4.597, 6.298, 2.93], [3.641, 3.268, 9.865], [2.776, 4.052, 7.262], [6.092, 6.357, 5.968], [7.697, 9.071, 2.031], [4.433, 4.175, 4.742], [6.0, 10.811, 2.408], [9.3, 2.129, 3.009], [1.747, 5.44, 9.576], [0.577, 8.821, 4.707], [3.221, 0.547, 2.894], [9.362, 10.581, 7.272], [10.157, 7.777, 2.76], [9.432, 4.094, 5.176], [6.812, 3.899, 10.599], [2.771, 4.953, 1.1], [8.403, 10.698, 4.383], [4.281, 11.108, 5.406], [8.331, 6.691, 4.731], [5.633, 3.918, 1.986], [0.892, 10.209, 7.146], [8.136, 5.182, 7.191], [7.226, 4.08, 4.237], [3.389, 6.777, 5.04]], "Si": [[9.423, 2.176, 1.271], [4.241, 3.508, 8.139], [0.467, 1.023, 10.53], [6.293, 2.823, 0.683], [4.579, 9.489, 4.952], [2.819, 0.519, 4.717], [9.574, 4.818, 8.181], [0.524, 2.077, 5.736], [9.132, 8.878, 7.606], [5.479, 1.146, 5.809], [3.118, 4.853, 10.556], [0.504, 8.398, 3.044], [5.984, 5.248, 9.966], [6.476, 9.855, 0.967], [5.709, 3.469, 3.724], [3.304, 7.344, 3.414], [11.122, 2.593, 8.91], [8.431, 3.258, 10.494], [3.377, 7.838, 6.384], [8.87, 3.686, 3.626], [8.593, 7.03, 9.925], [7.999, 10.643, 6.178], [7.145, 9.945, 3.427], [6.602, 5.787, 7.653], [9.75, 5.408, 1.027], [9.099, 8.268, 1.451], [7.139, 7.76, 5.439], [8.019, 5.09, 5.458], [10.851, 0.01, 7.823], [3.481, 1.884, 10.963], [4.906, 0.912, 2.519], [9.768, 6.449, 3.814], [0.757, 8.602, 7.921], [2.508, 10.269, 2.809], [10.438, 9.344, 10.163], [11.017, 4.453, 5.622], [0.332, 7.483, 5.842], [1.521, 5.984, 1.472], [9.715, 0.457, 3.723], [0.322, 6.45, 10.014], [10.681, 10.767, 1.673], [3.419, 3.208, 5.866], [4.574, 5.232, 1.553], [0.849, 10.424, 5.379], [4.773, 5.834, 4.772], [1.321, 4.311, 8.236]]}}, "structure_relaxed_by_dft": {"cubic_cell_side_angstrom": 11.217, "positions_angstrom": {"N": [[11.108, 4.824, 7.315], [5.447, 1.805, 3.952], [9.564, 3.784, 0.505], [1.765, 7.184, 2.636], [9.927, 5.979, 9.43], [4.634, 2.379, 6.815], [10.7, 1.055, 0.81], [2.253, 2.017, 5.267], [0.169, 6.047, 0.539], [0.02, 1.663, 7.417], [7.859, 1.963, 0.471], [4.679, 5.603, 11.042], [9.39, 3.281, 9.025], [7.058, 6.43, 9.286], [1.75, 7.616, 6.937], [0.531, 8.2, 9.653], [6.825, 0.544, 6.436], [3.491, 9.075, 3.538], [9.57, 5.115, 2.729], [10.952, 10.9, 9.561], [0.986, 9.939, 2.248], [9.007, 8.632, 9.362], [8.794, 6.852, 0.47], [11.03, 0.621, 4.908], [10.507, 7.973, 7.127], [6.174, 8.916, 4.507], [2.097, 1.035, 10.954], [11.165, 6.123, 4.884], [10.06, 9.486, 0.631], [4.843, 1.697, 0.819], [5.369, 4.797, 8.381], [7.75, 8.832, 6.597], [4.577, 6.278, 2.947], [3.646, 3.267, 9.869], [2.76, 4.026, 7.273], [6.133, 6.31, 5.944], [7.697, 9.08, 2.029], [4.426, 4.154, 4.744], [6.018, 10.834, 2.405], [9.295, 2.131, 3.016], [1.755, 5.442, 9.576], [0.573, 8.83, 4.724], [3.21, 0.472, 2.914], [9.354, 10.587, 7.275], [10.183, 7.799, 2.762], [9.432, 4.111, 5.177], [6.801, 3.888, 10.611], [2.766, 4.928, 1.117], [8.4, 10.702, 4.39], [4.273, 11.109, 5.377], [8.343, 6.71, 4.723], [5.63, 3.911, 1.99], [0.878, 10.207, 7.165], [8.148, 5.186, 7.189], [7.227, 4.087, 4.23], [3.403, 6.776, 5.075]], "Si": [[9.42, 2.168, 1.28], [4.236, 3.495, 8.14], [0.44, 1.03, 10.531], [6.279, 2.809, 0.693], [4.545, 9.485, 4.906], [2.785, 0.458, 4.641], [9.572, 4.822, 8.183], [0.52, 2.069, 5.734], [9.125, 8.881, 7.606], [5.461, 1.13, 5.789], [3.118, 4.854, 10.572], [0.542, 8.469, 3.047], [5.977, 5.241, 9.974], [6.493, 9.899, 0.969], [5.709, 3.461, 3.729], [3.304, 7.374, 3.455], [11.1, 2.607, 8.914], [8.425, 3.258, 10.502], [3.381, 7.85, 6.439], [8.878, 3.7, 3.631], [8.598, 7.028, 9.936], [7.991, 10.648, 6.177], [7.14, 9.948, 3.43], [6.607, 5.768, 7.654], [9.768, 5.415, 1.03], [9.112, 8.285, 1.467], [7.141, 7.766, 5.423], [7.992, 5.115, 5.452], [10.847, 0.014, 7.819], [3.471, 1.884, 10.974], [4.86, 0.894, 2.56], [9.784, 6.472, 3.809], [0.746, 8.596, 7.933], [2.78, 10.136, 2.215], [10.419, 9.359, 10.176], [11.012, 4.485, 5.622], [0.337, 7.503, 5.842], [1.525, 5.987, 1.502], [9.711, 0.463, 3.733], [0.327, 6.459, 10.025], [10.721, 10.763, 1.707], [3.403, 3.179, 5.858], [4.564, 5.225, 1.567], [0.909, 10.424, 5.38], [4.75, 5.817, 4.764], [1.322, 4.315, 8.243]]}}, "run_times": ["melt and quenches on learned NEPs in LAMMPS, and an anneal on PET-MAD-S 1.6, 6 runs (98 to 102 atoms): 5,099 to 6,906 s each on 4 vCPUs (AMD EPYC).", "r²SCAN+rVV10 relaxation in VASP, 6 runs (98 to 102 atoms): 384 to 2,492 s each on 16 vCPUs (AMD EPYC, Intel Xeon).", "r²SCAN response to a field in VASP, 4 runs (98 to 102 atoms): 1,297 to 2,173 s each on 16 vCPUs (AMD EPYC, Intel Xeon).", "r²SCAN response to a field in VASP (again, by damped steps, as the Born charges had missed their sum rule), 4 runs (98 to 102 atoms): 1,870 to 5,010 s each on 16 vCPUs (AMD EPYC, Intel Xeon).", "r²SCAN+rVV10 force constants in VASP, 4 runs (98 to 102 atoms): 773 to 869 s each on 16 vCPUs (AMD EPYC).", "r²SCAN+rVV10 elastic constants in VASP, 6 runs (98 to 102 atoms): 770 to 1,248 s each on 16 vCPUs (AMD EPYC, Intel Xeon).", "HSE06 levels in VASP, 4 runs (98 to 102 atoms): 92 to 218 s each on 16 vCPUs (AMD EPYC, Intel Xeon).", "r²SCAN optical spectrum in VASP, 4 runs (98 to 102 atoms): 347 to 446 s each on 16 vCPUs (AMD EPYC, Intel Xeon)."]}